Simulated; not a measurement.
{"formula": "BaBe2Si2O7", "space_group": "Pmn2_1", "property": "orbital make-up of the electronic states", "method": {"name": "r²SCAN, with Löwdin's projections of the states", "program": "our DFT code", "known_error": "In our tests on 61 crystals, our DFT code and VASP agreed within 0.05 eV on a centre and 1 point on a share nine times in ten, but another choice of orbitals often changes a share by 10 to 60% of itself, and typically moves a centre by 0.1 eV, or by 0.3 for an early metal's d and 0.7 for a metal's p."}, "notes": ["Our DFT code projects the states on free atoms' orbitals, made orthogonal by Löwdin's method, and our own script averages over energy, so counts and shares are approximate.", "A shell's centre is the mean energy of the middle 80% of its filled states, over all its element's atoms, and its marks are the means around their 10% and 90% points. Its count includes its share of the bonds, so a formally empty shell has one too.", "What a shell has below the lowest energy that is counted, as in the 2s bands of N, O and F, is left out, so its count can be short.", "Energies are from the valence-band top, and states are counted down to −12 eV, or −17 for Ba 5p. A shell may have gaps between its marks, so its centre is a mean and needn't be a level. Weight in a distant band can pull a mark far out, and the centre too.", "The shares of the highest filled and the lowest empty state are means over any states that are degenerate with them. Those within 0.3 eV can differ, since a flatter band nearby can outweigh that state.", "The empty d shell of Ba is projected on for the shares, and not for the counts.", "The d shell of Ba is wide enough to take in part of the neighbours' states, so its weight in the filled states can be too high.", "These states are calculated without spin–orbit coupling, which would split Ba 5p.", "The remaining notes are on the crystal's structure and ground state.", "The gap in r²SCAN is typically 20 to 30% too narrow, by our tests."], "caution": "Some of these results are doubtful; see the notes after them.", "values": {"filled_shells": {"Ba 5p": {"electrons_per_atom": 5.9, "centre_eV": -10.08, "lower_mark_eV": -10.2, "upper_mark_eV": -9.3}, "Si 3p": {"electrons_per_atom": 0.9, "centre_eV": -4.07, "lower_mark_eV": -6.1, "upper_mark_eV": -1.7}, "O 2p": {"electrons_per_atom": 5.1, "centre_eV": -2.4, "lower_mark_eV": -5.5, "upper_mark_eV": -0.5}}, "shares_within_0.3_eV_of_the_valence_band_top_percent": {"O 2p": 96, "Ba 5d": 1, "the rest": 3}, "shares_within_0.3_eV_of_the_conduction_band_bottom_percent": {"O 2p": 3, "Ba 5d": 3, "Si 3p": 1, "the rest": 93}, "shares_of_the_highest_filled_state_percent": {"O 2p": 97, "Ba 5d": 2, "the rest": 2}, "shares_of_the_lowest_empty_state_percent": {"Ba 5d": 2, "O 2p": 1, "the rest": 96}}, "structure": {"cell": {"a": 11.648, "b": 4.918, "c": 4.675}, "sites": [["Ba", "2a", 0, 0.2027, 0], ["Be", "4b", 0.2491, 0.8308, 0.007], ["Si", "4b", 0.1285, 0.675, 0.5209], ["O", "2a", 0, 0.7751, 0.4093], ["O", "4b", 0.133, 0.7302, 0.8603], ["O", "4b", 0.1394, 0.3553, 0.4522], ["O", "4b", 0.2231, 0.8663, 0.3579]], "relaxed_in": "r²SCAN", "starting_structure": "a measured one from the Crystallography Open Database"}, "ground_state": {"method": "r²SCAN", "program": "our DFT code", "energy_above_hull_meV_per_atom": 0, "magnetic_order": "none"}, "notes_on_the_results": {"notes": ["The highest energy at which Ba 5p holds most of the states is −9.97 eV, and the next band begins 2.55 eV above that.", "The rest of the states lies in shells that aren't named, such as most elements' outer s, or in no orbital, as between the atoms. At the conduction-band bottom it is so large that the named shells are a poor description. Most metals' empty p shells aren't projected on, so their neighbours' counts and shares take in part of that weight."]}, "run_times": {"this_property": ["Our DFT code, r²SCAN single point with density of states, 2 runs (24 atoms, 90 k-points, 660-point k-mesh for the density of states): 35 s each on 16 vCPUs (AMD EPYC).", "Of these, the runs added for the analysis of the shells (methods run: r²SCAN) used 9.3 vCPU-minutes.", "Of these, the runs added for the analysis of the band edges (methods run: r²SCAN) used 9.3 vCPU-minutes.", "A calculation may also rest on runs that weren't added for it."]}}